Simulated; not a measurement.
{"formula": "Ag5Cl2F5", "space_group": "P-1", "property": "orbital make-up of the electronic states", "method": {"name": "r²SCAN, with Löwdin's projections of the states", "program": "our DFT code", "known_error": "In our tests on 61 crystals, our DFT code and VASP agreed within 0.05 eV on a centre and 1 point on a share nine times in ten, but another choice of orbitals often changes a share by 10 to 60% of itself, and typically moves a centre by 0.1 eV, or by 0.3 for an early metal's d and 0.7 for a metal's p."}, "notes": ["Our DFT code projects the states on free atoms' orbitals, made orthogonal by Löwdin's method, and our own script averages over energy, so counts and shares are approximate.", "A shell's centre is the mean energy of the middle 80% of its filled states, over all its element's atoms, and its marks are the means around their 10% and 90% points. Its count includes its share of the bonds, so a formally empty shell has one too.", "What a shell has below the lowest energy that is counted, as in the 2s bands of N, O and F, is left out, so its count can be short.", "Energies are from the Fermi level, and states are counted down to −12 eV. A shell may have gaps between its marks, so its centre is a mean and needn't be a level. Weight in a distant band can pull a mark far out, and the centre too.", "Densities of states are of both spins, and are converged to about 5%, except beside narrow peaks and in dips. Those at the Fermi level are averaged over about 0.1 eV, so beside a steep edge they take in its tail.", "The rest of the states lies in shells that aren't named, such as most elements' outer s, or in no orbital, as between the atoms. Most metals' empty p shells aren't projected on, so their neighbours' counts and shares take in part of that weight.", "The remaining notes are on the crystal's structure and ground state.", "Without a U, r²SCAN can turn an insulating oxide or halide with moments into a metal.", "r²SCAN can give a metal moments that are too large, or that the real one lacks, and can choose the wrong order."], "structure": {"cell": {"a": 3.543, "b": 5.727, "c": 10.461, "alpha": 75.36, "beta": 76.53, "gamma": 81.63}, "sites": [["Ag", "1a", 0, 0, 0], ["Ag", "2i", 0.1571, 0.4524, 0.1808], ["Ag", "2i", 0.3074, 0.2324, 0.5654], ["Cl", "2i", 0.2642, 0.9145, 0.7774], ["F", "1b", 0, 0, 0.5], ["F", "2i", 0.3436, 0.3086, 0.9417], ["F", "2i", 0.3555, 0.5257, 0.3746]], "relaxed_in": "r²SCAN", "starting_structure": "a calculated one from the Alexandria database"}, "values": {"filled_shells": {"Ag 4d": {"electrons_per_atom": 9.7, "centre_eV": -2.28, "lower_mark_eV": -4.7, "upper_mark_eV": -0.9}, "Cl 3p": {"electrons_per_atom": 5.5, "centre_eV": -3.44, "lower_mark_eV": -5.3, "upper_mark_eV": -0.7}, "F 2p": {"electrons_per_atom": 5.7, "centre_eV": -3.91, "lower_mark_eV": -5.4, "upper_mark_eV": -1.4}}, "states_at_the_fermi_level_per_eV_per_atom": 0.17, "mean_states_per_eV_per_atom_in_ranges_from_the_fermi_level": {"−1.5 to 0 eV": 0.97, "−0.3 to 0 eV": 0.43, "0 to 0.3 eV": 0.36, "0 to 1.5 eV": 0.11}, "shares_at_the_fermi_level_percent": {"Ag 4d": 55, "F 2p": 21, "Cl 3p": 21, "the rest": 3}, "states_at_the_fermi_level_per_eV_per_atom_of_its_element": {"Ag 4d": 0.22, "Cl 3p": 0.21, "F 2p": 0.086}}, "ground_state": {"method": "r²SCAN", "program": "our DFT code", "energy_above_hull_meV_per_atom": 15, "magnetic_order": "ferrimagnetic", "kind_of_order_is_decided_in_this_method": false}, "notes_on_the_results": {"notes": ["Within 1.5 eV of the Fermi level the density of states, per eV and atom and averaged over about 0.1 eV, is highest (2.11) at the lower end of that range. Within 1.5 eV of the Fermi level it is lowest (0.000) at +1.15 eV."]}, "run_times": {"this_property": ["Our DFT code, r²SCAN single point with density of states (12 atoms, 280 k-points, 1,596-point k-mesh for the density of states, spin-polarised): 3.5 min on 16 vCPUs (Intel Xeon)."]}}